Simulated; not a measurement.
{"formula": "C28H22N4O2", "space_group": "P-1", "property": "spin–orbit splittings at the band edges", "method": {"name": "r²SCAN with spin–orbit coupling", "program": "dft", "known_error": "In our tests on 11 semiconductors with no atom heavier than tellurium, r²SCAN's split-off energies were typically 5% under the measured ones (in Carrier and Wei, arXiv:cond-mat/0403409), while its gaps are usually too narrow, and its spin splittings have had only one test against measurement (Sakano et al., arXiv:1205.3005)."}, "notes": ["The bands, and so the gap, were made self-consistent with spin–orbit coupling, with no atom moved.", "The crystal has an inversion, which with time reversal keeps every level twofold, so no band's spins are split.", "Coordinates of k are in the reciprocal axes of the conventional cell.", "The remaining notes are on the crystal's structure and ground state.", "In a crystal of molecules, the gap in r²SCAN+rVV10 was typically 35 to 45% narrower than by G₀W₀ in our tests."], "values": {"r²SCAN_gap_without_the_coupling_eV": 2.7, "r²SCAN_gap_with_the_coupling_eV": 2.7, "valence_top_at": "near k = (0.29, 0.25, 0)", "conduction_bottom_at": "zone-boundary point k = (0.5, 0, −0.5)", "valence_spin_splitting_meV": 0, "valence_spin_splitting_coefficient_α_eV_Å": 0, "conduction_spin_splitting_meV": 0, "conduction_spin_splitting_coefficient_α_eV_Å": 0}, "structure": {"cell": {"a": 5.413, "b": 7.608, "c": 12.926, "alpha": 93.57, "beta": 94.08, "gamma": 89.73}, "sites": [["C", "2i", -0.0006, 0.2455, 0.041], ["C", "2i", 0.0231, 0.1248, 0.3612], ["C", "2i", 0.0271, 0.1801, 0.2524], ["C", "2i", 0.1759, 0.8783, 0.8138], ["C", "2i", 0.1896, 0.8461, 0.9183], ["C", "2i", 0.2021, 0.3035, 0.1061], ["C", "2i", 0.2176, 0.2714, 0.2111], ["C", "2i", 0.2457, 0.4224, 0.6805], ["C", "2i", 0.2584, 0.3845, 0.7845], ["C", "2i", 0.3586, 0.7716, 0.2373], ["C", "2i", 0.3695, 0.7323, 0.3411], ["C", "2i", 0.4334, 0.3661, 0.6179], ["C", "2i", 0.428, 0.4226, 0.51], ["C", "2i", 0.4566, 0.2883, 0.8257], ["H", "2i", 0.0111, 0.7297, 0.0409], ["H", "2i", 0.0907, 0.4973, 0.6484], ["H", "2i", 0.1137, 0.4326, 0.8327], ["H", "2i", 0.1603, 0.1479, 0.5121], ["H", "2i", 0.2042, 0.8479, 0.206], ["H", "2i", 0.2227, 0.7758, 0.3895], ["H", "2i", 0.3203, 0.9509, 0.7815], ["H", "2i", 0.3474, 0.8939, 0.9683], ["H", "2i", 0.3508, 0.3753, 0.0758], ["H", "2i", 0.3768, 0.3178, 0.2601], ["H", "2i", 0.4664, 0.2593, 0.907], ["O", "2i", 0.1111, -0.0016, 0.6201], ["N", "2i", 0.1651, 0.2058, 0.4422], ["N", "2i", 0.3002, 0.3501, 0.4302]], "relaxed_in": "r²SCAN+rVV10", "starting_structure": "a measured one from the Crystallography Open Database"}, "ground_state": {"method": "r²SCAN+rVV10", "program": "dft", "energy_above_hull_meV_per_atom": 229, "magnetic_order": "none"}, "notes_on_the_results": {"notes": ["Without the coupling, neither edge is a threefold level that lies clear of the other bands, so no split-off energy is given."]}, "run_times": {"this_property": ["r²SCAN single point, 2 runs (56 atoms): 6 s (20 k-points) and 18 s (80 k-points) on 16 vCPUs (AMD EPYC).", "r²SCAN single point with band energies, 3 runs (56 atoms, 20 k-points): from 8 s (bands at 15 k-points) to 26 s (bands at 110 k-points) on 16 vCPUs (AMD EPYC), summing to 56 s.", "r²SCAN+SOC single point with band energies (56 atoms, 20 k-points, with a search for the band edges over many further k-points): 36 s on 16 vCPUs (AMD EPYC).", "Together these used 31 vCPU-minutes."]}}